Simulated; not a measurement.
{"formula": "Ag2Ni3(HPO4)(PO4)2", "space_group": "Ima2", "property": "band gap", "method": {"name": "HSE06, without phonons or spin–orbit coupling", "program": "dft", "known_error": "In our tests on 44 magnetic insulators of 3d metals, HSE06 missed the measured gap, mostly an edge of absorption, by 0.7 eV on average, and was usually too wide."}, "notes": ["Excitations within a partly filled d shell can absorb light far below this gap.", "Coordinates of k are in the reciprocal axes of the conventional cell.", "The remaining notes are on the crystal's structure and ground state.", "r²SCAN+U can choose the wrong magnetic order, or give one to a crystal that really has none."], "caution": "The crystal's structure or ground state is in some doubt; see the notes after the results.", "values": {"band_gap_eV": 3.68, "gap_type": "indirect, but nearly direct", "valence_top_at": "zone-boundary point k = (1, 0, 0)", "conduction_bottom_at": "Γ", "least_direct_gap_eV": 3.7, "least_direct_gap_at": "Γ", "sizes_of_the_largest_moments_within_atomic_spheres_μB": {"Ni": 1.74}}, "structure": {"cell": {"a": 13.283, "b": 6.511, "c": 10.575}, "sites": [["Ag", "4a", 0, 0, 0], ["Ag", "4b", 0.25, 0.0903, 0.0019], ["Ni", "4a", 0, 0, 0.4997], ["Ni", "8c", 0.1282, 0.7471, 0.7566], ["H", "4b", 0.25, 0.5406, 0.1878], ["P", "4b", 0.25, 0.5626, 0.9902], ["P", "8c", 0.0741, 0.2472, 0.2482], ["O", "4b", 0.25, 0.6694, 0.1352], ["O", "4b", 0.25, 0.7404, 0.8942], ["O", "8c", 0.0025, 0.7129, 0.8608], ["O", "8c", 0.005, 0.713, 0.1395], ["O", "8c", 0.1361, 0.0584, 0.2136], ["O", "8c", 0.1383, 0.0654, 0.78], ["O", "8c", 0.1548, 0.0617, 0.4907]], "relaxed_in": "r²SCAN+U (U = 2.4 eV on Ni)", "starting_structure": "a calculated one from the Open Quantum Materials Database"}, "ground_state": {"method": "r²SCAN+U", "program": "dft", "energy_above_hull_meV_per_atom": 42, "band_gap_eV": 2.37, "magnetic_order": "antiferromagnetic", "kind_of_order_is_decided_in_this_method": false}, "notes_on_the_results": {"notes": ["The remaining notes are on the crystal's structure and ground state.", "The magnetic order is undecided, since the lowest states are too close to rank with confidence."]}, "run_times": {"this_property": ["HSE06 single point (42 atoms, 24 k-points, spin-polarised): 3.1 min on 16 vCPUs (AMD EPYC)."]}}